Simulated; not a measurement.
{"material": "amorphous B₇₃Si₂₇ at 2.419 g/cm³", "family": "covalent amorphous films", "design": {"base": "B", "second": "Si", "second_percent": 27, "third": null, "third_percent": 0, "fourth": null, "fourth_percent": 0, "packing": 101}, "nominal_atomic_percent": {"B": 73.0, "Si": 27.0}, "method": "One cell of this glass, which learned potentials quenched from the melt and DFT then relaxed. One cell's values scatter about the glass's. Springs hindered gas molecules from forming while it was hot, and where there is Si they also hinder any O from bonding to C or H. The density is an input. So fast a quench leaves far more dangling bonds than a real film has, and the composition may really crystallise or unmix. VASP then calculated the cells in r²SCAN+rVV10 at one k-point, without spin. A cell counts as relaxed if no force is over 0.15 eV/Å. A learned potential proposes how the ions follow a strain or a field, and directions in which it slides are pinned. That can leave one cell's modulus a fifth too high. The moduli are Voigt's averages, an upper bound. Neighbours are counted within 0.4 Å of the sum of their covalent radii but not across four-membered rings, and their means are over the atoms other than hydrogen. The mean bond length averages each kind of bond's median, and leaves out bonds to hydrogen. The formation energy is from the elements' crystals and molecules, whose runs had their own cutoff and k-meshes, with no correction. The electrons' responses are plain r²SCAN's. The spectrum is of independent electrons on a finer mesh, with the empty bands raised by HSE06's shift. The index is at 633 nm, from ε∞ in a finite field, with that spectrum's dispersion. A defect's absorption can pull a cell's index below √ε∞.", "check_against_measurements": {"summary": "Against measurements on deposited films, at their measured densities, this method's mean error, and its root-mean-square error in a change, were: Young's modulus 15% high and 31% (9 cases, and 4 with no value); index 31% high and 76% (10 cases, and 7 with no value); dielectric constant κ 4% low and 23% (13 cases, and 1 with no value). Over amorphous materials of all sorts, they were 1% high and 2% for 50 bond lengths, and 1% high and 13% for 53 coordination numbers. The index did no better than predicting no change. No formation energy or thermal conductivity was compared.", "properties": {"Young's modulus": {"bar": "missed, with an error in a change of 31%, against a bar of 22% and 143% for predicting no change", "least_change_taken_as_resolved": "37%"}, "dielectric constant κ": {"bar": "missed, with an error in a change of 23%, against a bar of 15% and 40% for predicting no change", "least_change_taken_as_resolved": "27%"}, "mean bond length": {"bar": "missed, with an error in a change of 2.7% among films, against a bar of 2% and 22% for predicting no change", "least_change_taken_as_resolved": "4%"}, "mean coordination number": {"bar": "missed, with an error in a change of 13% (15% among films), against a bar of 10% and 69% for predicting no change", "least_change_taken_as_resolved": "17%"}}, "failed": {"refractive index": "an error in a change of 76%, against a bar of 3.5% and 18% for predicting no change"}}, "atoms_in_the_cell": {"B": 74, "Si": 27}, "density_g_per_cm3": 2.419, "youngs_modulus_gpa": 232.041, "mean_coordination": 5.307, "mean_bond_length_angstrom": 1.912, "formation_energy_ev_per_atom": 0.247, "pressure_gpa": -2.724, "bulk_modulus_gpa": 135.301, "shear_modulus_gpa": 95.556, "failures": [], "structure_from_the_learned_potential": {"cubic_cell_side_angstrom": 10.227, "positions_angstrom": {"B": [[5.26, 3.032, 4.197], [1.404, 6.545, 10.062], [4.212, 2.593, 2.755], [7.799, 1.914, 3.15], [8.354, 8.744, 7.011], [7.163, 6.35, 5.69], [6.906, 3.468, 3.422], [0.367, 3.428, 0.003], [0.428, 0.844, 7.814], [1.846, 2.604, 0.483], [6.559, 6.076, 0.916], [9.547, 5.242, 4.187], [6.642, 0.513, 3.716], [5.775, 7.586, 6.078], [7.003, 2.682, 1.811], [4.637, 7.825, 2.746], [4.785, 6.822, 7.479], [3.699, 5.401, 1.1], [5.369, 4.874, 1.128], [6.33, 7.659, 1.801], [8.142, 8.186, 2.287], [2.669, 1.815, 9.37], [5.688, 5.768, 6.407], [6.608, 8.987, 6.887], [1.558, 5.115, 6.281], [8.561, 7.01, 6.604], [2.652, 5.106, 4.925], [3.356, 6.777, 2.147], [7.667, 6.531, 2.159], [3.122, 7.495, 7.484], [1.804, 4.33, 3.482], [1.544, 3.717, 5.123], [10.195, 4.34, 5.621], [5.564, 3.48, 2.191], [9.815, 10.029, 4.311], [9.74, 8.418, 3.229], [3.993, 1.707, 4.283], [6.862, 2.193, 4.614], [1.79, 1.96, 7.798], [9.339, 2.281, 10.085], [5.441, 0.129, 2.214], [0.481, 10.041, 9.326], [9.385, 1.002, 8.948], [10.163, 2.674, 8.513], [2.687, 8.272, 5.837], [4.843, 0.122, 3.941], [0.762, 9.71, 3.199], [5.163, 8.863, 1.417], [2.033, 6.997, 8.656], [7.367, 8.619, 8.492], [0.392, 5.235, 2.846], [0.232, 3.743, 3.948], [3.908, 0.894, 2.663], [4.259, 8.252, 0.055], [3.017, 6.963, 0.467], [6.907, 0.967, 1.945], [3.444, 8.355, 1.537], [1.944, 6.721, 5.463], [5.836, 8.042, 8.055], [8.795, 7.588, 8.245], [0.313, 1.993, 1.143], [8.194, 5.58, 0.7], [1.535, 0.741, 0.342], [5.306, 1.8, 1.473], [0.094, 6.83, 3.752], [5.496, 1.271, 5.012], [7.461, 8.059, 5.663], [6.164, 1.556, 8.237], [1.956, 0.4, 8.613], [4.292, 8.109, 8.646], [1.615, 3.23, 9.032], [9.839, 0.618, 0.366], [5.91, 5.463, 8.12], [7.561, 5.505, 7.28]], "Si": [[0.007, 5.323, 0.801], [4.439, 8.475, 4.684], [2.374, 1.962, 5.677], [7.617, 5.359, 3.886], [2.807, 3.705, 1.89], [2.237, 4.968, 8.258], [9.834, 1.946, 3.092], [5.381, 0.387, 6.828], [7.285, 6.604, 9.236], [3.309, 9.567, 7.533], [1.553, 9.96, 5.161], [7.498, 0.338, 9.122], [7.737, 1.997, 6.438], [7.87, 3.586, 0.286], [6.537, 3.487, 8.589], [4.458, 4.646, 9.469], [4.647, 4.817, 4.957], [9.391, 0.153, 6.373], [2.023, 6.364, 3.421], [0.26, 8.031, 9.167], [4.681, 2.088, 9.717], [2.354, 10.024, 1.942], [8.225, 9.852, 1.164], [10.18, 6.405, 5.751], [8.992, 3.825, 7.171], [5.241, 5.926, 2.8], [7.872, 9.165, 4.087]]}}, "structure_relaxed_by_dft": {"cubic_cell_side_angstrom": 10.227, "positions_angstrom": {"B": [[5.242, 3.022, 4.21], [1.441, 6.467, 10.036], [4.172, 2.527, 2.724], [7.777, 1.955, 3.098], [8.367, 8.775, 7.018], [7.182, 6.331, 5.789], [6.906, 3.474, 3.445], [0.388, 3.406, 0.028], [0.44, 0.864, 7.81], [1.824, 2.503, 0.458], [6.541, 6.1, 0.97], [9.599, 5.297, 4.122], [6.634, 0.54, 3.698], [5.806, 7.595, 6.1], [6.937, 2.779, 1.829], [4.736, 7.828, 2.767], [4.775, 6.8, 7.54], [3.495, 5.264, 0.873], [5.172, 5.096, 1.36], [6.432, 7.752, 1.916], [8.165, 8.218, 2.301], [2.689, 1.813, 9.343], [5.636, 5.807, 6.434], [6.621, 9.017, 6.879], [1.536, 5.139, 6.244], [8.626, 7.1, 6.539], [2.674, 5.057, 4.935], [3.663, 6.486, 2.091], [7.646, 6.557, 2.189], [3.119, 7.44, 7.479], [1.816, 4.256, 3.468], [1.528, 3.688, 5.123], [10.201, 4.386, 5.604], [5.477, 3.517, 2.345], [9.807, 10.062, 4.292], [9.743, 8.389, 3.125], [3.958, 1.648, 4.297], [6.868, 2.169, 4.638], [1.829, 1.945, 7.784], [9.305, 2.308, 10.099], [5.391, 0.164, 2.198], [0.454, 10.028, 9.293], [9.39, 1.043, 8.922], [10.177, 2.684, 8.51], [2.681, 8.261, 5.821], [4.806, 0.102, 3.937], [0.745, 9.662, 3.184], [5.196, 8.85, 1.405], [1.891, 7.007, 8.555], [7.361, 8.65, 8.511], [0.467, 5.234, 2.812], [0.225, 3.742, 3.942], [3.813, 0.8, 2.747], [4.279, 8.224, 0.064], [3.004, 6.93, 0.482], [6.841, 1.002, 1.912], [3.52, 8.216, 1.565], [1.969, 6.728, 5.329], [5.802, 8.117, 8.03], [8.712, 7.455, 8.246], [0.279, 1.944, 1.144], [8.17, 5.53, 0.779], [1.505, 0.66, 0.33], [5.34, 1.893, 1.45], [0.249, 6.855, 3.674], [5.496, 1.262, 4.985], [7.486, 8.084, 5.653], [6.12, 1.586, 8.216], [1.955, 0.379, 8.595], [4.256, 8.067, 8.65], [1.619, 3.219, 9.03], [9.788, 0.589, 0.34], [5.886, 5.44, 8.131], [7.928, 5.751, 7.469]], "Si": [[0.02, 5.285, 0.806], [4.449, 8.469, 4.728], [2.361, 1.922, 5.681], [7.645, 5.327, 3.988], [2.759, 3.596, 1.863], [2.188, 4.981, 8.231], [9.801, 1.959, 3.092], [5.351, 0.399, 6.807], [7.117, 6.669, 9.28], [3.295, 9.519, 7.511], [1.518, 9.969, 5.14], [7.532, 0.419, 8.95], [7.793, 2.118, 6.414], [7.782, 3.579, 0.252], [6.407, 3.517, 8.586], [4.366, 4.711, 9.365], [4.652, 4.78, 5.051], [9.439, 0.18, 6.371], [2.194, 6.227, 3.342], [0.229, 8.009, 9.027], [4.671, 2.15, 9.718], [2.341, 9.906, 1.935], [8.214, 9.863, 1.168], [0.004, 6.455, 5.673], [9.058, 3.893, 7.211], [5.493, 6.06, 3.203], [7.882, 9.197, 4.077]]}}, "run_times": ["melt and quenches on learned NEPs in LAMMPS, and an anneal on PET-MAD-S 1.6, 6 runs (99 to 101 atoms): 4,695 to 5,380 s each on 4 vCPUs (AMD EPYC).", "r²SCAN+rVV10 relaxation in VASP, 6 runs (99 to 101 atoms): 274 to 701 s each on 16 vCPUs (AMD EPYC, Intel Xeon).", "r²SCAN response to a field in VASP, with no result, 3 runs: 3,795 to 5,031 s each on 16 vCPUs (AMD EPYC, Intel Xeon).", "r²SCAN+rVV10 elastic constants in VASP, 6 runs (99 to 101 atoms): 575 to 863 s each on 16 vCPUs (AMD EPYC, Intel Xeon).", "HSE06 levels in VASP, 4 runs (99 to 101 atoms): 40 to 62 s each on 16 vCPUs (AMD EPYC, Intel Xeon).", "r²SCAN optical spectrum in VASP, 4 runs (99 to 101 atoms): 208 to 268 s each on 16 vCPUs (AMD EPYC, Intel Xeon).", "r²SCAN response to a field in VASP (101 atoms): 1,155 s on 16 vCPUs (AMD EPYC).", "r²SCAN+rVV10 force constants in VASP (101 atoms): 373 s on 16 vCPUs (Intel Xeon)."]}